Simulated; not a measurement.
{"formula": "Na3TlCe2Se6", "space_group": "C2/m", "property": "Bader charges", "method": {"name": "r²SCAN+rVV10, with Bader's analysis of the density", "program": "our DFT code", "known_error": "In our tests on over 100 crystals, our DFT code's and VASP's mean charges of an element differed by 0.01 e in the median, and by about 0.3 e at most, in perchlorates, where our DFT code's match a calculation with all the electrons."}, "notes": ["Sites are numbered by element in the order of the structure's list, and are given only where an element's atoms differ by 0.05 e or more.", "A Bader charge is not an oxidation state: in a salt it's usually smaller, and in an alloy it also counts how the atoms share the space.", "Our own script averages the atoms' charges, and gives any maximum of the density on a bond between two like atoms of a non-metal or metalloid to those atoms.", "Electrons between the atoms, as in an electride, count as an atom's unless the density has a maximum there.", "The values leave out spin–orbit coupling.", "The remaining notes are on the crystal's structure and ground state.", "r²SCAN leaves the 4f electron of trivalent Ce at the Fermi level, which can make an insulator a metal. A partly filled 4f shell has several states in r²SCAN, and a calculation can end in one that is up to 0.1 eV per atom above the lowest.", "r²SCAN+rVV10 can give a metal moments that are too large, or that the real one lacks, and can choose the wrong order."], "caution": "The crystal's structure or ground state is in some doubt; see the notes after the results.", "structure": {"cell": {"a": 18.505, "b": 4.198, "c": 8.426, "beta": 103.47}, "sites": [["Na", "2a", 0, 0, 0], ["Na", "4i", 0.3363, 0, 0.6703], ["Tl", "2c", 0, 0, 0.5], ["Ce", "4i", 0.3351, 0, 0.1768], ["Se", "4i", 0.1699, 0, 0.0721], ["Se", "4i", 0.1677, 0, 0.5861], ["Se", "4i", 0.4983, 0, 0.2558]], "relaxed_in": "r²SCAN+rVV10", "starting_structure": "a calculated one from the Alexandria database"}, "values": {"mean_charges_e": {"Na": 0.86, "Tl": 0.75, "Ce": 1.84, "Se": -1.17}, "charges_of_unlike_sites_e": {"Se1": -1.29, "Se2": -1.19, "Se3": -1.02}, "mean_basin_volumes_Å3": {"Na": 9.7, "Tl": 23.5, "Ce": 20.5, "Se": 37.5}}, "ground_state": {"method": "r²SCAN+rVV10", "program": "our DFT code", "energy_above_hull_meV_per_atom": 37, "magnetic_order": "antiferromagnetic", "kind_of_order_is_decided_in_this_method": false}, "notes_on_the_results": {"notes": ["The remaining notes are on the crystal's structure and ground state.", "The magnetic order is undecided, since the states that were compared may fill their orbitals differently."]}, "run_times": {"this_property": ["Our DFT code, r²SCAN+rVV10 single point with Bader charges (24 atoms, 144 k-points, spin-polarised): 5.8 min on 16 vCPUs (Intel Xeon)."]}}